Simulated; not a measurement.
{"formula": "Ag3Bi3SnSe8", "space_group": "R-3m", "property": "optical response and colour of a metal", "method": {"name": "r²SCAN+rVV10", "program": "dft", "known_error": "In our tests on 21 metals, its reflectance near 633 nm missed the measured one by 4 percentage points in the median, but by 19 to 28 in copper, TiN and AuAl₂, and in an earlier test by 38 in VN."}, "notes": ["The spectrum is that of independent particles, without local fields or spin–orbit coupling. The free electrons' damping isn't calculated, but taken as 0.1 eV. The transitions between bands are smeared by 0.1 eV, and their lifetimes, which would smooth peaks and dips, are left out.", "A reflectance is a flat surface's at normal incidence, and the colour is that of its mirror reflection in daylight. They and ε are means over polarisations. The film is free-standing and has that mean ε, and the sunlight is AM1.5G. The sphere is far smaller than the wavelength, and a value for a range is a mean over photon energy.", "r²SCAN+rVV10 puts the filled d bands of Ag too high, so any transitions from them begin too low, in a true metal by some tenths of an eV.", "The remaining notes are on the crystal's structure and ground state.", "r²SCAN+rVV10 puts Cu's and Ag's filled d levels too high, so such a compound's gap is typically 0.6 to 1.1 eV too narrow, and can close."], "caution": "Some of these results are doubtful; see the notes after them.", "structure": {"cell": {"a": 8.208, "c": 19.684}, "sites": [["Ag", "9d", 0.5, 0, 0.5], ["Bi", "9e", 0.5, 0, 0], ["Sn", "3a", 0, 0, 0], ["Se", "6c", 0, 0, 0.2458], ["Se", "18h", 0.1549, 0.8451, 0.0832]], "relaxed_in": "r²SCAN+rVV10", "starting_structure": "a calculated one from the Alexandria database"}, "values": {"unscreened_plasma_energy_of_free_electrons_eV": null, "polarisation_of_plasmon_and_onset": "none, as they are those of the mean ε", "lowest_plasmon_eV": null, "interband_onset_eV": 0.86, "reflectance_percent": {"450 nm": 60, "550 nm": 55, "633 nm": 51, "650 nm": 50}, "permittivity_at_633_nm": {"ε1": 32, "ε2": 14}, "interband_ε2": {"0.5 eV": 0.0, "0.75 eV": 0.17, "1 eV": 4.6, "1.25 eV": 6.6, "1.5 eV": 5.2, "2 eV": 16, "3 eV": 26, "5 eV": 4.6}, "colour_CIELAB": {"L*": 79, "a*": -1, "b*": -5, "C*": 5}, "sunlight_absorbed_by_an_opaque_piece_percent": 51, "daylight_through_a_10_nm_film_percent": 14, "width_of_hyperbolic_range_eV": 0.0, "absorption_of_a_small_sphere_in_water_um2_per_um3": {"400 to 700 nm": 6.0, "700 to 1350 nm": 1.1}, "mean_interband_ε2_from_800_to_2500_nm": 3.6}, "ground_state": {"method": "r²SCAN+rVV10", "program": "dft", "energy_above_hull_meV_per_atom": 5, "magnetic_order": "none"}, "notes_on_the_results": {"notes": ["In this method it is a semimetal, whose few free carriers depend on how the Fermi level is smeared. Their plasma energy comes out about 0.1 eV (0.2 across c and 0.1 along c), which is too rough to count as a value, and the plasmon gets none either.", "Up to 8 eV, the mean ε₂ of the transitions between bands has local peaks of 6.6 at 1.2 eV and 37 at 2.6 eV. It first reaches 1 at 0.86 eV.", "At 633 nm, depending on the polarisation, it reflects 53% across c and 47% along c, a contrast of 6 points.", "The absorption of a small sphere of it in water has no strong, clear peak between 0.5 and 5 eV, but rises to 116 μm² per μm³ by 5 eV. The sphere's plasmon needs ε₁ near −3.5 and a small ε₂.", "From 2.71 eV to 3.12 eV, ε₁ is negative for one polarisation and positive for another, and that is the widest of several such stretches. But to count as hyperbolic it has to be larger in size than ε₂ in both, and no such range is 0.05 eV wide. Within that stretch it comes nearest at 3.00 eV, where ε is −4.5 + 26i across c and 5.1 + 28i along c."]}, "run_times": {"this_property": ["r²SCAN+rVV10 single point with independent-particle optics (15 atoms, 196 k-points, 98-point k-mesh for the optics, 228 bands, k·p interpolation between the k-points): 42 s on 16 vCPUs (AMD EPYC)."]}}